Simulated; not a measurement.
{"formula": "Mg2Rh4GaGe", "space_group": "P4/mmm", "property": "plasma frequency and Fermi velocity", "method": {"name": "r²SCAN", "program": "The DFT code and BoltzTraP2 26.3.1", "known_error": "In our tests on 28 metals, its plasma frequencies missed the measured ones by 13% in the median and were mostly too high, most of all in the magnets Fe and FeSn, at 1.7 and 2.6 times the measured."}, "notes": ["BoltzTraP2 interpolated the bands from 432 irreducible k-points. The sums over the Fermi surface are at 300 K, without spin–orbit coupling. The plasma frequency is Drude's, unscreened. All electrons are taken to have one mean free path λ, which isn't calculated. Correlations that make electrons heavier are left out."], "structure": {"cell": {"a": 4.276, "c": 6.052}, "sites": [["Mg", "1a", 0, 0, 0], ["Mg", "1d", 0.5, 0.5, 0.5], ["Rh", "4i", 0, 0.5, 0.247], ["Ga", "1b", 0, 0, 0.5], ["Ge", "1c", 0.5, 0.5, 0]], "relaxed_in": "r²SCAN", "starting_structure": "a calculated one from the Open Quantum Materials Database"}, "values": {"plasma_frequency_eV": 4.6, "rms_fermi_velocity_1e5_m_per_s": 7.52, "resistivity_times_mean_free_path_1e-16_ohm_m2": 20.1, "lowest_plasma_frequency_eV": 4.48, "highest_plasma_frequency_eV": 4.66, "resistivity_times_mean_free_path_along_best_axis_1e-16_ohm_m2": 19.7, "resistivity_times_mean_free_path_along_worst_axis_1e-16_ohm_m2": 20.9}, "ground_state": {"method": "r²SCAN", "program": "dft", "energy_above_hull_meV_per_atom": 0, "magnetic_order": "none"}, "notes_on_the_results": {"notes": ["The plasma frequency is 4.66 eV in the ab plane and 4.48 along c, with a root mean square of 4.60. On their own k-mesh, these sums have 0.20 states per eV and atom at the Fermi level.", "The resistivity times λ is 19.7 × 10⁻¹⁶ Ω m² in the ab plane and 20.9 along c, with a harmonic mean of 20.1."]}, "run_times": {"this_property": ["r²SCAN single point with band energies, 2 runs (8 atoms, 392 k-points): 10 s (bands at 180 k-points) and 13 s (bands at 75 k-points) on 4 vCPUs.", "r²SCAN single point with band energies, 3 runs (8 atoms, 392 k-points): from 9 s (bands at 432 k-points) to 11 s (bands at 320 k-points) on 16 vCPUs (AMD EPYC), summing to 31 s.", "BoltzTraP2, band interpolation and Boltzmann transport, 3 runs (8 atoms, 6 bands): from 10 s (432 irreducible k-points) to 16 s (180 irreducible k-points) on 4 vCPUs (AMD EPYC), summing to 39 s.", "Together these used 12 vCPU-minutes."]}}